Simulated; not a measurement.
{"formula": "Ni3P", "space_group": "I-4", "property": "relaxed structure and ground state", "method": {"name": "r²SCAN", "program": "VASP 6.6.1", "in_general": "The crystal is relaxed with density functional theory in VASP, a plane-wave PAW code, using r²SCAN, a meta-GGA functional, with spin. DFT starts from a learned potential's guess (PET-MAD or PET-OMat) where that lies near the starting structure, and from the starting structure too where the guess goes far. A few collinear magnetic orders are tried wherever a moment survives, and the relaxation keeps the starting symmetry unless such an order lowers it. All this is at 0 K, for perfectly ordered crystals, without zero-point energy, spin–orbit coupling, a Hubbard U or long-range dispersion forces. VASP gives the energies, forces and stresses, and our own optimiser moves the atoms and the cell, with the stress corrected for the finite cutoff."}, "values": {"volume_Å3_per_atom": 10.62, "density_g_per_cm3": 8.09, "formation_energy_eV_per_atom": -0.432, "cohesive_energy_eV_per_atom": 4.76, "band_gap_eV": 0.0, "magnetic_order": "none"}, "structure": {"cell": {"a": 8.871, "c": 4.321}, "sites": [["Ni", "8g", 0.0327, 0.1343, 0.2269], ["Ni", "8g", 0.0767, 0.6117, 0.0083], ["Ni", "8g", 0.1676, 0.7205, 0.4953], ["P", "8g", 0.0487, 0.215, 0.7308]], "relaxed_in": "r²SCAN", "starting_structure": "a measured one from the Crystallography Open Database", "before_relaxation": {"space_group": "I-4", "cell": {"a": 8.95, "c": 4.385}, "sites": [["Ni", "8g", 0.031, 0.1349, 0.222], ["Ni", "8g", 0.0783, 0.6132, 0.002], ["Ni", "8g", 0.1677, 0.7201, 0.5], ["P", "8g", 0.0458, 0.2131, 0.73]]}}, "measured": ["Measured at an unlisted temperature: a = 8.950 Å and c = 4.385 Å (Skála and Drábek, Mineralogical Magazine, 2003; COD 9011823). The relaxed volume is 3.2% smaller. In the measured cell, the relaxed fractional coordinates put every atom within 0.04 Å of its measured place."], "notes_on_the_results": {"notes": ["Relaxed Ni₃P: space group I-4, 16 atoms in the primitive cell, 10.62 Å³ per atom, 8.09 g/cm³", "Neighbours: Ni1 has 4 P (1 at 2.26, 2 at 2.30 and 1 at 2.33 Å) and 7 Ni at 2.45 to 2.63 Å. Ni2 has 2 P at 2.19 and 2.24 Å and 11 Ni at 2.40 to 2.81 Å. Ni3 has 3 P (1 at 2.19, 1 at 2.25 and 1 at 2.31 Å) and 10 Ni at 2.45 to 2.79 Å. P has 9 Ni at 2.19 to 2.33 Å.", "Formation energy: −0.432 eV per atom, from ferromagnetic fcc Ni (space group Fm-3m) and black P (space group Cmce; measured enthalpies start from red P or else from white P, which lies higher).", "Cohesive energy: 4.76 eV per atom, from free atoms. The elements' own are Ni 4.63, P 3.40. These all leave out spin–orbit coupling, which usually lowers a free atom's energy more than a bound one's, and so would probably lower the crystal's cohesive energy by up to about 0.07 eV per atom.", "Magnetism: no moments. No lower state came from starting with parallel or opposed spins. The first, coarse run had moments, which died in the relaxation.", "Band gap (r²SCAN): none, so it is a metal. The density of states at the Fermi level, averaged over about 0.1 eV, is 0.54 per eV per atom."]}, "run_times": {"this_calculation": ["VASP, r²SCAN single point, 3 runs (16 atoms, light settings): from 5.7 min (24 k-points, spin-polarised) to 9.3 min (192 k-points) on 4 vCPUs, summing to 23 min.", "VASP, r²SCAN single point, 9 runs: from 4.2 min (16 atoms, 160 k-points, spin-polarised, light settings) to 65 min (32 atoms, 96 k-points, spin-polarised, light settings) on 16 vCPUs, summing to 2.8 h.", "The learned potential PET-OMat, finite-difference Hessian to precondition DFT's relaxation, 2 runs (16 atoms): 10 s each on 4 vCPUs (AMD EPYC).", "VASP, r²SCAN relaxation, 2 runs (16 atoms, 160 k-points, spin-polarised, 2 steps): 13 to 19 min each on 16 vCPUs.", "VASP, r²SCAN single point with band energies (16 atoms, 320 k-points, bands at 101 k-points): 15 min on 16 vCPUs (Intel Xeon).", "Together these used 60 vCPU-hours."]}}